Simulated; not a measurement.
{"formula": "Cs2TeI6", "space_group": "Fm-3m", "property": "point defect", "of": {"defect": "Sr on Cs's site"}, "method": {"name": "r²SCAN+rVV10 supercell at one k-point, searched from several starting structures in PBEsol, corrected for its size, and set against HSE06's band edges", "program": "VASP 6.6.1, with our DFT code for the band edges and the permittivity, and pydefect 0.10.1 for the correction"}, "notes": ["Charges from +1 to −1 were calculated, in a supercell of 54 atoms whose images lie 14.3 Å apart. There, at one mean-value k-point, away from Γ, VASP relaxed twelve defect structures with PBEsol, and then, with r²SCAN+rVV10, the best at each charge that the defect held. A relaxation stops, often at its first step in the second functional, once it is predicted to gain under 4 meV more in the first or 8 meV in the second, and that gain is counted. One that runs out of steps may have up to 50 meV left. The size correction (after Kumagai and Oba) uses a static permittivity of 9.0.", "Only the nearest neighbours are listed, so longer bonds may be left out.", "The remaining notes are on the crystal's structure and ground state.", "The gap of a halide in r²SCAN+rVV10 is typically 25 to 35% too narrow, by our tests.", "With spin–orbit coupling a gap in r²SCAN+rVV10 is usually too narrow, so it needn't be nearer the real one than the gap without."], "caution": "Some of these results are doubtful; see the notes after them.", "values": {"host_band_gap_eV": 1.77, "stable_charges": [1, 0], "further_charges_may_be_stable": true, "transition_levels": [{"charges": "+1/0", "above_valence_band_eV": 1.4, "below_conduction_band_eV": 0.37, "kind": "electron localised at the defect"}], "formation_energy_with_fermi_level_at_valence_band_top_eV": {"+1": 0.22, "0": 1.62, "-1": 3.82}, "formation_energy_with_fermi_level_in_mid_gap_eV": 1.1, "growth_for_these_energies": {"chemical_potentials_from_elements_at_0_K_eV": {"Sr": -5.25, "Cs": -3.26}, "in_equilibrium_with": ["elemental Te", "solid CsI from the Materials Project", "solid CsSr₂I₅ from the Materials Project"]}, "unpaired_electrons": {"+1": 0, "0": 1}, "capture_of_a_carrier": {"charge_before": 0, "captures": "hole", "zero_phonon_line_eV": 1.4, "relaxation_energy_eV": 0.6, "mean_phonon_energy_meV": 10, "huang_rhys_factor": 60.5, "classical_barrier_to_nonradiative_capture_eV": 0.26, "emission_peak_if_radiative_eV": 0.8, "emission_width_at_300_K_eV": 0.42}}, "structure": {"cell": {"a": 11.683}, "sites": [["Cs", "8c", 0.25, 0.25, 0.25], ["Te", "4a", 0, 0, 0], ["I", "24e", 0.252, 0, 0]], "relaxed_in": "r²SCAN+rVV10", "starting_structure": "a calculated one from the Materials Project"}, "ground_state": {"method": "r²SCAN+rVV10", "program": "our DFT code", "energy_above_hull_meV_per_atom": 0, "magnetic_order": "none"}, "notes_on_the_results": {"notes": ["Aligned by the mean electrostatic potential, HSE06's valence-band top lies 0.19 eV below r²SCAN+rVV10's, and its conduction-band bottom 0.13 eV above r²SCAN+rVV10's, whose gap is 1.46 eV with the supercell's settings. These values leave out spin–orbit coupling, which narrows the ground state's gap by 0.23 eV. Unless it is said below, a deep level stays put while those edges move, so its depth changes by that edge's shift.", "At the level (+1/0) the electron is localised in an antibonding orbital around one Te (one with 6 I neighbours). Its energy is taken from the orbital that it fills, in the distorted cell with that orbital empty, since r²SCAN would spread it out, and moves with the conduction-band bottom from r²SCAN to HSE06. It isn't known whether the defect can turn negative, since no starting structure put a second electron into the first one's distortion.", "At a charge of +1, it has 8 I at 3.47 to 3.64 Å, where Cs had 12 I at 4.13 Å (of which 4 I are now 5.13 to 5.22 Å away), and lies 1.1 Å off the site, and 4 I atoms have moved 0.6 to 0.8 Å towards the defect's site. At a charge of 0 the defect has the localised electron. 38% of its orbital is on one Te, with 42% in all on two I nearby. The Te's 6 bonds to I, of 2.90 to 3.01 Å, change by between −0.03 and +0.32 Å.", "At a charge of −1 it or the atoms near it can rearrange, but the best such structure that was found misses being stable by 0.42 eV where it comes nearest: it has 8 I at 3.34 to 3.71 Å, where Cs had 12 I at 4.13 Å (of which 4 I are now 5.25 to 5.35 Å away), and lies 1.3 Å off the site, and 5 I atoms have moved 0.7 to 0.9 Å off their sites.", "By these energies the crystal can't form from I₂ at 1000 K and 1 bar (−1.06 eV for I), so the growth that needs the least of that gas is taken, whether or not it is the best.", "At a charge of 0 the defect can capture a hole from the valence-band top, which frees 1.40 eV. The atoms then move, by 8.0 amu^½ Å in mass-weighted distance, and give 0.60 eV to phonons, so the emission peaks at 0.80 eV. Of that relaxation, 0.12 eV is the correction for the cell's size, mostly for the ions' polarisation beyond it. The motion and its forces are only those within the cell. By the forces that set off that motion, the phonons' mean energy is 10 meV, and so the Huang–Rhys factor is 60. That makes the band 0.18 eV wide at half its height in the cold, and 0.42 eV at 300 K. The two states' parabolas cross 0.26 eV up, which is the classical barrier to capture without light. Any error in HSE06's gap passes into these energies. Stiff modes rule the phonons' mean energy, so the Huang–Rhys factor is a lower bound. In our tests in GaN, this method's emission peaks were 0.15 to 0.9 eV too low.", "At a charge of −1 at least one starting structure didn't settle, or rearranged the whole cell, and is left out."], "on_the_method": {"known_error": "Twenty donors' levels were 0.15 eV from measured ones on average, but the seven deeper than 0.1 eV were 0.4 off and the worst 1.4; formation energies were 0.5 eV off for Schottky and Frenkel pairs, nearly all in halides, and a like calculation of neutral oxygen vacancies was 0.8 eV off."}}, "run_times": {"this_property": ["Our DFT code, r²SCAN single point, 2 runs (9 atoms): 7 s (3×3×3 k-mesh) and 9 s (5×5×5 k-mesh) on 4 vCPUs (Intel Xeon).", "Our DFT code, r²SCAN single point with band energies, 3 runs (9 atoms, 3×3×3 k-mesh): from 9 s (bands at 15 k-points) to 11 s (bands at 22 k-points) on 4 vCPUs (Intel Xeon), summing to 30 s.", "Our DFT code, HSE06 single point (9 atoms, 4×4×4 k-mesh): 51 s on 16 vCPUs (Intel Xeon).", "Our DFT code, r²SCAN single point with band energies (9 atoms, 4×4×4 k-mesh, bands at 4 k-points): 11 s on 4 vCPUs (Intel Xeon).", "Our DFT code, r²SCAN DFPT Γ-point phonons, permittivity and Born charges with their ground state (9 atoms, 4×4×4 k-mesh, further k-points of its own for the field's response): 54 s on 16 vCPUs (Intel Xeon).", "pydefect, finite-size charge corrections, 20 runs: 2 to 3 s each on 4 vCPUs (AMD EPYC), summing to 45 s.", "Its runs, timed or not, include those on the perfect crystal, and any on an element, but not those behind its hull of competing phases."]}}